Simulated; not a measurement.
{"formula": "BaAu2SiSeS3", "space_group": "P1", "property": "large polarons", "method": {"name": "r²SCAN+rVV10, by Fröhlich's model and Feynman's solution of it, from the band masses, the Born charges and the vibrations at Γ, with the response to a field in r²SCAN", "program": "dft", "known_error": "In our tests on six simple semiconductors and halides, the electrons' coupling lay within 20% of the value that follows from measurements in five (listed by Devreese, arXiv:cond-mat/0004497) and was half of it in CuCl (whose measured phonon we took from memory), and holes, edges of d or f bands and compounds of Pb, Bi or Po weren't tested."}, "notes": ["Spin–orbit coupling is left out. Where an edge is made of the levels of Au or Se, other than s levels, it can change that carrier's mass severalfold, and the other values change with the mass.", "Masses are in electron masses, at the polar phonons' energy from each band edge, and α is the Fröhlich coupling. The model leaves out short-range forces, which can trap a carrier whatever its α.", "Here k is in the reciprocal vectors of the cell that is given."], "caution": "Some of these results are doubtful; see the notes after them.", "values": {"electron_frohlich_coupling": null, "electron_polaron_binding_meV": null, "electron_polaron_mass_m_e": null, "hole_frohlich_coupling": null, "hole_polaron_binding_meV": null, "hole_polaron_mass_m_e": null, "mean_longitudinal_polar_phonon_meV": null}, "structure": {"cell": {"a": 6.352, "b": 6.367, "c": 6.447, "alpha": 77.94, "beta": 60.27, "gamma": 61.08}, "sites": [["Ba", "1a", 0, 0, 0], ["Au", "1a", 0.4895, 0.3261, 0.6818], ["Au", "1a", 0.5009, 0.692, 0.3294], ["Si", "1a", 0.9874, 0.5014, 0.5129], ["Se", "1a", 0.3658, 0.4876, 0.1703], ["S", "1a", 0.0194, 0.5103, 0.827], ["S", "1a", 0.6451, 0.8274, 0.5206], ["S", "1a", 0.9611, 0.1812, 0.5011]], "relaxed_in": "r²SCAN+rVV10", "starting_structure": "a calculated one from the Open Quantum Materials Database"}, "ground_state": {"method": "r²SCAN+rVV10", "program": "dft", "energy_above_hull_meV_per_atom": 68, "magnetic_order": "none"}, "notes_on_the_results": {"notes": ["A polar vibration is so soft that the coupling depends on small errors in the forces. The lowest polar one lies at 34 cm⁻¹, and its kinetic energy is 54% Ba and 28% Au. Adding (2.5 meV)² to the square of each vibration's energy changes the coupling by more than our limit of 8%.", "ε∞ is 6.16 and ε₀ is 11.8, and 1/ε∞ − 1/ε₀, as a mean over directions, is 0.0771. The longitudinal polar modes that screen most lie between 5 and 62 meV. One mean stands for them only roughly. Of all this, only ε∞ counts as a value.", "Electrons, at Γ: the conductivity mass is 0.31, and α uses ⟨√m⟩² = 0.31. Summed over the polar modes, α is 1.44, and with a mean phonon of 15 meV the length √(ħ/2mω) is 28.8 Å. The polaron is bound by 21.6 meV, and its mass is 0.40. None of these numbers for the electrons counts as a value, since they rest on that soft vibration.", "Holes, at the zone-boundary point k = (0, 0.5, −0.5): the conductivity mass is 0.45, and α uses ⟨√m⟩² = 0.51. Summed over the polar modes, α is 1.84, and with a mean phonon of 15 meV the length √(ħ/2mω) is 22.6 Å. The polaron is bound by 27.4 meV, and its mass is 0.68. With the band's anisotropy, the coupling is taken to add to the polaron's mass as α = 2.20 would in a round band. By direction and band, the masses run from about 0.27 to 1.8 or more, so one mass stands for them only roughly. None of these numbers for the holes counts as a value, since they rest on that soft vibration.", "With so narrow a calculated gap, ε∞ and a light band's mass can be far off, and the polarons' values with them.", "The remaining notes are on the crystal's structure and ground state.", "At its size, the gap in r²SCAN+rVV10 is typically 20 to 40% too narrow, by our tests, and can be under half the real one."]}, "run_times": {"this_property": ["r²SCAN+rVV10 finite-difference Γ-point phonons with their ground state (8 atoms, 120 k-points): 3.4 min on 16 vCPUs (Intel Xeon).", "r²SCAN DFPT permittivity and Born charges with their ground state (8 atoms, 120 k-points, further k-points of its own for the field's response): 79 s on 16 vCPUs (Intel Xeon).", "r²SCAN+rVV10 single point with band energies, 2 runs (8 atoms, 4×4×4 k-mesh, bands at 189 k-points): 17 to 18 s each on 16 vCPUs (Intel Xeon).", "Together these used 84 vCPU-minutes."]}}